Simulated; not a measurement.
{"formula": "Sc4CoNi2Cu", "space_group": "R-3m", "property": "Bader charges", "method": {"name": "r²SCAN, with Bader's analysis of the density", "program": "our DFT code", "known_error": "In our tests on over 100 crystals, our DFT code's and VASP's mean charges of an element differed by 0.01 e in the median, and by about 0.3 e at most, in perchlorates, where our DFT code's match a calculation with all the electrons."}, "notes": ["A Bader charge is not an oxidation state: in a salt it's usually smaller, and in an alloy it also counts how the atoms share the space.", "Our own script averages the atoms' charges, and gives any maximum of the density on a bond between two like atoms of a non-metal or metalloid to those atoms.", "Electrons between the atoms, as in an electride, count as an atom's unless the density has a maximum there.", "The remaining notes are on the crystal's structure and ground state.", "r²SCAN puts the magnetic metals Cr, Fe and Co too low in energy beside many of their compounds, so one that has been made can seem unstable, most of all where that element is among its competing phases.", "r²SCAN can give a metal moments that are too large, or that the real one lacks, and can choose the wrong order."], "values": {"mean_charges_e": {"Sc": 1.47, "Co": -1.44, "Ni": -1.57, "Cu": -1.31}, "mean_basin_volumes_Å3": {"Sc": 11.0, "Co": 20.6, "Ni": 21.3, "Cu": 20.5}}, "structure": {"cell": {"a": 4.48, "c": 22.004}, "sites": [["Sc", "6c", 0, 0, 0.1229], ["Sc", "6c", 0, 0, 0.3733], ["Co", "3a", 0, 0, 0], ["Ni", "6c", 0, 0, 0.2508], ["Cu", "3b", 0, 0, 0.5]], "relaxed_in": "r²SCAN", "starting_structure": "a calculated one from the Alexandria database"}, "ground_state": {"method": "r²SCAN", "program": "our DFT code", "energy_above_hull_meV_per_atom": 12, "magnetic_order": "antiferromagnetic"}, "run_times": {"this_property": ["Our DFT code, r²SCAN single point with Bader charges (16 atoms, 432 k-points, spin-polarised): 36 s on 16 vCPUs (AMD EPYC)."]}}